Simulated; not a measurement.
{"property": "capture of carriers at a defect's level", "host": "α-quartz SiO₂", "formula": "SiO2", "space_group": "P3_221", "defect": "P on a site of Si next to S on a site of O", "symbol": "P_Si–S_O", "level": "(+1/0)", "series": ["Capture at the levels of P_Si–S_O in α-quartz SiO₂", "Capture at the (+1/0) level of P_Si in α-quartz SiO₂, alone and with a neighbouring defect", "Capture at the (+1/0) level of S_O in α-quartz SiO₂, alone and with a neighbouring defect"], "method": "Every value is calculated by DFT, and not measured, in our plane-wave PAW DFT code. Each is under its method's name: the screened hybrid HSE06; DD-r²SCAN, which is r²SCAN with a share of 1/ε∞ = 0.417 of unscreened exact exchange; the middle-range hybrid HISS; or plain r²SCAN, whose gap is too narrow. The cell has 144 sites, on r²SCAN's lattice, with one mean-value k-point and smooth cutoffs centred on 510 eV (HSE06 and HISS) and 540 eV (DD-r²SCAN and r²SCAN). Each charge's start came from a search of many sites, shapes and spins in r²SCAN and HSE06, on an earlier build. HSE06 relaxed those starts. To find two states that a downhill path joins, one charge's structure is then given the other charge and relaxed. Each method relaxed both states at those spins, and followed each along the line through the minima, with closed shells kept unpolarised. Lower electronic states were searched for at both minima's structures, and not at the other points. The points take a looser SCF tolerance than the default, which moved a test's energy by under 0.2 meV. Where the carrier leaves its orbital on the defect, the difference of the two curves is extended as a straight line. Levels have Kumagai and Oba's correction (Phys. Rev. B 89, 195205), and count from that method's own band edges. The ions beyond the cell are added, as a second vibration that a point charge displaces, to the relaxation energies, Huang–Rhys factors, light, barriers and cross-sections. Cross-sections follow Alkauskas, Yan and Van de Walle (Phys. Rev. B 90, 075202), on each method's anharmonic curves. All take HSE06's electron–phonon coupling with the bands within 26 meV of the edge, uncorrected for the cell's charge, and a point charge's Sommerfeld factor at HSE06's harmonic mean mass. That analysis is by our own code. There is no spin–orbit coupling, dispersion term, vibrational entropy or narrowing of the gap by vibrations.", "lab_check": {"result": "This kind missed most of the marks that were set before it was compared with measurements. Only its levels passed. The figures are HSE06's, mostly for Si, Ge and GaN, and no gate oxide or silicon nitride was checked.", "levels": "Passed in HSE06 and DD-r²SCAN, and missed in the other two. 55 of 57 were found, and missed by 0.13 eV on average (10% of the gap), and by up to 0.67. DD-r²SCAN's missed by 0.13, HISS's by 0.18 and r²SCAN's by 0.28. Differences within a host missed by 0.14 eV, which is 90% of their mean size, though those over 0.2 eV had the right sign in 93% of pairs. The only three in oxides (Ga₂O₃ and ZnO) were all about 0.4 eV too shallow (34 to 71% of their depth). HSE06's gaps of GaN and AlN are 8% too narrow, and the other hybrids' 5 to 16% too wide. Oxides' gaps may be further off.", "relaxation_energies": "Missed. 20 were too large by 0.17 eV on average (53% of the measured mean), as an offset and not a factor, and the other hybrids' were larger still. In GaN about 0.07 eV of that comes from how the measured ones are defined. Changes within a host were good to 28%, and those over 0.1 eV had the right sign in 96% of pairs. Ten phonon energies were 37% too low, largely as they leave out the ions beyond the cell.", "light": "Missed. All 16 energies were too low, by 0.45 eV on average (17%; DD-r²SCAN's missed by 12% and HISS's by 11%) and by up to 1.3 in ZnO, though changes over 0.2 eV within a host all had the right sign. Ten widths in GaN were within 11% on average, but their order was unreliable.", "cross_sections": "Missed badly. 30 of 44 got a value. The 16 that release under three times their relaxation energy were off by a median factor of 10, and by up to 10⁵. The other 14 were off by a median factor of about 6,000, and by up to 10¹⁰ or more, nearly all too low, as were all 7 at attractive centres.", "barriers": "Missed. The cross-sections' own had a value for only 11, which missed by 0.02 eV on average, or as much as their size. Of the 16 classical barriers on the curves, 8 were under 0.1 eV, and the rest were 0.12 to 2.3 eV. So a high barrier or a small cross-section here doesn't show that the real capture is slow."}, "known_error": "A random sample, of 69 levels of 25 defects, was repeated in HSE06 in a cell about twice as large, at one k-point. In gaps over 2 eV the levels moved by 0.3% of the gap on average, the relaxation energies by 1.5% of their mean and the barriers by 5% of theirs. In narrower gaps those were 1.3%, 7% and 27%, the last mostly in a few cases. Cross-sections typically moved under twofold, but at worst by over 10⁵ (in Ge). By the later, fuller set of those repeats, about one in nine distances between the minima, and one in seven Huang–Rhys factors, moved by 10% or more. Searching 26 crossings in all coordinates changed their barriers by about 20% of their mean, and lowered 5 by over 0.1 eV. In a small cell, VASP's HSE06 repeated 172 sums of the two relaxation energies to 0.3% of their mean in the wider gaps, and to 0.5% in the narrower. In one more it ended in another electronic state, and was 55% higher. A barrier that rests on an extended curve is rough. Searching 61 defects again, with three times the random moves, found a lower state at 7 of their 183 stable charges (4%).", "definitions": "Q is the mass-weighted distance along the straight line from the higher charge's minimum (x = 0) to the lower's (x = 1). A charge's relaxation energy is its energy at the other's structure above its own minimum. Its phonon energy is from the cell's curvature along Q about that minimum, and its Huang–Rhys factor counts the phonons in its relaxation. A barrier on the curves is the least classical energy at which the two states meet, with the carrier at its band's edge. Tunnelling or a crossing off the line can make a real activation energy far lower, and a repulsive centre's field adds to it. Marcus's is (released − λ)²/4λ, for the mean relaxation energy λ, where the two are within twofold. A capture is inverted if it releases more than the final charge's relaxation energy. Light's energies are vertical ones, between the level and that band's edge. They're given where they lie in the gap and both charges keep the carrier on the defect, and don't show that it glows. A width is at half height, for a Gaussian. It takes one vibration along the line for all those in the cell, and so is narrower than they would give wherever soft and stiff ones both take part. A cross-section is for direct capture by many phonons alone, into one final structure, and is the coefficient over √(3kT/m), with the density-of-states mass. It leaves out capture through excited or hydrogen-like states, other vibrations, Auger capture and light, so a real one can be far larger. The carrier is taken to be in its band, though many oxides trap holes by themselves. A host's atom between the sites, with an empty site beside it, has sometimes just swung aside by about 1 Å, with its bonds whole. A small v is a vacancy.", "notes_with_values_in_HSE06_unless_they_name_another_method": ["Some of these results are doubtful; see the notes after them."], "band_gap_eV": {"HSE06": 7.82, "DD-r²SCAN": 10.58, "HISS": 8.97, "r²SCAN": 6.61}, "level_above_valence_band_eV": {"HSE06": 5.78, "DD-r²SCAN": 7.55, "HISS": 6.6, "r²SCAN": 4.83}, "distance_between_the_minima_u½Å": {"HSE06": 4.92, "DD-r²SCAN": 5.17, "HISS": 5.08, "r²SCAN": 4.89}, "longest_move_of_an_atom_Å": {"HSE06": 0.63, "DD-r²SCAN": 0.62, "HISS": 0.63, "r²SCAN": 0.63}, "part_of_each_relaxation_energy_from_ions_beyond_the_cell_eV": 0.33, "states": [{"charge": 1, "net_spin_μB": 0, "structure_in_HSE06": "One S lies 0.64 Å from a 2-fold site of O, with 1 P at 2.00 Å and 1 Si at 2.13 Å. One P lies on a 4-fold site of Si, with 3 O at 1.53 to 1.54 Å and 1 S at 2.00 Å. Those two atoms are 2.00 Å apart.", "relaxation_energy_eV": {"HSE06": 2.65, "DD-r²SCAN": 2.85, "HISS": 2.8, "r²SCAN": 2.57}, "phonon_energy_meV": {"HSE06": 31, "DD-r²SCAN": 31, "HISS": 32, "r²SCAN": 31}, "Huang_Rhys_factor": {"HSE06": 76.0, "DD-r²SCAN": 83.0, "HISS": 81.0, "r²SCAN": 74.0}}, {"charge": 0, "net_spin_μB": 1, "structure_in_HSE06": "One S lies 0.81 Å from a 2-fold site of O, with 1 Si at 2.07 Å and 1 P at 2.24 Å. One P lies on a 4-fold site of Si, with 3 O at 1.59 to 1.62 Å and 1 S at 2.24 Å. Those two atoms are 2.24 Å apart.", "relaxation_is_a_rough_one_from_an_extended_curve_in": "HSE06, HISS and r²SCAN", "relaxation_energy_eV": {"HSE06": 2.38, "DD-r²SCAN": 2.58, "HISS": 2.63, "r²SCAN": 2.5}, "phonon_energy_meV": {"HSE06": 33, "DD-r²SCAN": 33, "HISS": 33, "r²SCAN": 33}, "Huang_Rhys_factor": {"HSE06": 65.0, "DD-r²SCAN": 71.0, "HISS": 72.0, "r²SCAN": 69.0}}], "electron_capture": {"reaction": "P_Si–S_O(+1) + e⁻ → P_Si–S_O(0)", "centre": "attractive", "energy_released_eV": {"HSE06": 2.04, "DD-r²SCAN": 3.03, "HISS": 2.37, "r²SCAN": 1.78}, "barrier_rests_on_an_extended_curve_in": "HSE06, DD-r²SCAN, HISS and r²SCAN", "barrier_on_the_curves_eV": {"HSE06": 0.02, "DD-r²SCAN": 0.02, "HISS": 0.01, "r²SCAN": 0.07}, "Marcus's_barrier_eV": {"HSE06": 0.02, "DD-r²SCAN": 0.01, "HISS": 0.01, "r²SCAN": 0.06}, "emitted_light_eV": {"DD-r²SCAN": 0.45}, "absorbed_light_that_frees_the_carrier_eV": {"HSE06": 4.69, "DD-r²SCAN": 5.88, "HISS": 5.18, "r²SCAN": 4.34}, "doubts_on_the_cross_section": "A value over 8.7e-14 cm² passes what s-wave scattering allows at 300 K, so it only shows that the capture is very fast.", "direct_multiphonon_cross_section_at_300_K_cm²": {"HSE06": 3.9e-13, "DD-r²SCAN": 5e-13, "HISS": 5.5e-13, "r²SCAN": 6.6e-14}, "its_range_among_the_hybrids_in_decades": 0.1, "in_HSE06": {"coupling_eV_per_u½Å": 0.03, "coupling_taken_at": "P_Si–S_O(0)", "Sommerfeld_factor_at_300_K": 25.0, "coefficient_at_300_K_cm³_per_s": 6.5e-06, "cross_section_cm²": {"150 K": 7.8e-13, "450 K": 2.5e-13}, "its_activation_energy_near_300_K_eV": -0.03}}, "hole_capture": {"reaction": "P_Si–S_O(0) + h⁺ → P_Si–S_O(+1)", "centre": "neutral", "energy_released_eV": {"HSE06": 5.78, "DD-r²SCAN": 7.55, "HISS": 6.6, "r²SCAN": 4.83}, "barrier_on_the_curves_eV": {"DD-r²SCAN": "over 2.5", "HISS": "over 2.5"}, "Marcus's_barrier_eV": {"HSE06": 1.06, "DD-r²SCAN": 2.16, "HISS": 1.39, "r²SCAN": 0.52}, "emitted_light_eV": {"HSE06": 3.14, "DD-r²SCAN": 4.7, "HISS": 3.8, "r²SCAN": 2.26}, "its_width_at_0_K_eV": {"HSE06": 0.72, "DD-r²SCAN": 0.73, "HISS": 0.73, "r²SCAN": 0.7}, "absorbed_light_that_frees_the_carrier_eV": {"DD-r²SCAN": 10.13}, "direct_multiphonon_cross_section_at_300_K_cm²": {"HSE06": "under 1e-24", "DD-r²SCAN": "under 1e-24", "HISS": "under 1e-24", "r²SCAN": 1.9e-22}, "in_HSE06": {"coupling_eV_per_u½Å": 0.027, "coupling_taken_at": "P_Si–S_O(0)", "Sommerfeld_factor_at_300_K": 1.0}}, "agreement_between_methods": {"the_level_lies": {"in the gap's upper half": "HSE06, DD-r²SCAN, HISS and r²SCAN"}, "the_lower_barrier_on_the_curves_is": {"the electron's": "HSE06, DD-r²SCAN, HISS and r²SCAN"}, "the_electron's_capture_is": {"not inverted": "HSE06, HISS and r²SCAN", "inverted": "DD-r²SCAN"}, "the_hole's_capture_is": {"inverted": "HSE06, DD-r²SCAN, HISS and r²SCAN"}, "range_of_λ_among_the_hybrids_as_percent_of_its_mean": 8}, "atoms_in_HSE06": {"orbital_that_takes_the_carrier": "By Löwdin's projections at x = 0.5 and one k-point, which can make like atoms differ, it has 45% on P1 (mostly p), 32% on S1 (mostly p) and 11% on O1 (mostly p), and 1% on the half of the atoms that is furthest from the defect.", "bonds_and_near_distances_that_change_most_Å_from_+1_to_0": ["S1–P1 1.996 → 2.236", "O1–P1 1.526 → 1.622", "Si1–S1 2.130 → 2.066", "O3–P1 1.536 → 1.591", "O2–P1 1.535 → 1.588", "O1–Si2 1.686 → 1.638"], "columns": "atom | place at x = 0, in Å from the defect's middle | move to x = 1, in Å | moments at x = 0 and 1, in μB | Bader charges likewise", "nearest_atoms": ["S1 | -0.52 -0.55 0.65 | 0.00 -0.15 0.20 | 0.00 0.34 | -1.07 -1.02", "P1 | 0.52 0.55 -0.65 | -0.17 0.16 0.00 | 0.00 0.38 | 3.49 2.67", "O1 | -0.10 1.87 -1.10 | 0.41 0.19 -0.44 | 0.00 0.14 | -1.62 -1.60", "O2 | 1.88 0.85 0.00 | -0.09 0.03 -0.01 | 0.00 0.02 | -1.62 -1.63", "O3 | 0.71 -0.33 -1.89 | -0.14 -0.04 0.09 | 0.00 0.02 | -1.63 -1.64", "Si1 | -2.32 0.37 1.30 | 0.05 -0.11 0.05 | 0.00 0.03 | 3.25 3.23", "Si2 | -1.07 2.55 -2.30 | 0.11 0.06 -0.12 | 0.00 0.01 | 3.35 3.34", "O4 | -0.09 3.20 -3.39 | -0.18 0.12 -0.30 | 0.00 0.01 | -1.67 -1.67"]}, "curves_in_HSE06": {"columns": "x | Q in u½Å | the cell's energy in eV above its own minimum, of P_Si–S_O(+1) | of P_Si–S_O(0). Brackets mark a point that the curve leaves out, as one charge's electrons are changing their state there or before it, and a dash one that wasn't obtained.", "points": ["-0.85 | -4.20 | 2.604 | –", "-0.64 | -3.16 | 1.413 | –", "-0.44 | -2.15 | 0.621 | –", "-0.23 | -1.13 | 0.163 | (2.030)", "0.00 | 0.00 | 0.000 | (1.874)", "0.17 | 0.82 | 0.075 | 1.589", "0.33 | 1.64 | 0.287 | 1.149", "0.50 | 2.46 | 0.620 | 0.704", "0.67 | 3.28 | 1.069 | 0.333", "0.83 | 4.10 | 1.634 | 0.087", "1.00 | 4.92 | 2.314 | 0.000", "1.21 | 5.97 | 3.352 | 0.149", "1.43 | 7.02 | 4.569 | 0.598", "1.66 | 8.15 | 6.033 | 1.387", "1.91 | 9.38 | 7.797 | 2.577"]}, "host_crystal": {"primitive_cell_Å": ["4.9192 0.0000 0.0000", "-2.4596 4.2602 0.0000", "0.0000 0.0000 5.4160"], "supercell_matrix": [[-2, 1, 0], [-2, -3, 0], [2, 1, 2]], "nearest_image_Å": 13, "means_over_directions_in_r²SCAN": {"optical_permittivity": 2.4, "static_permittivity": 4.5, "mean_longitudinal_optical_phonon_meV": 124}, "masses_of_one_band_and_valley_in_HSE06": {"electron": {"density_of_states": 0.49, "harmonic_mean": 0.49}, "hole": {"density_of_states": 4.2, "harmonic_mean": 3.0}}}, "notes_on_the_results": {"notes_with_values_in_HSE06_unless_they_name_another_method": ["P_Si–S_O(0) is never the lowest charge (a negative U), by at least 0.11 eV: +1 and -1 are equal at 5.67 eV from the valence band's edge.", "In HSE06, DD-r²SCAN, HISS and r²SCAN an atom moves by over 0.6 Å, so one straight vibration describes the change only roughly.", "In DD-r²SCAN the carrier changes its orbital on the defect between the minima. The curves keep to one orbital, so barriers beyond that change are less sure.", "A level that involves a strongly relaxed state can depend on the cell. "]}, "run_times": ["HSE06 relaxation and search for lower electronic states in our DFT code, 3 runs (144 atoms): 17 to 24 s each on one H100.", "HSE06 in our DFT code: both charges' relaxations, the points of both curves, and the searches for lower electronic states (144 atoms): 136 s on one H100.", "HSE06 relaxation of the perfect supercell, and band edges in the primitive cell, in our DFT code (144 atoms): 15 s on one H200.", "HSE06 electron–phonon couplings with the band edges in our DFT code (144 atoms): 87 s on one H100.", "DD-r²SCAN in our DFT code: both charges' relaxations, the points of both curves, and the searches for lower electronic states (144 atoms): 200 s on one H100.", "DD-r²SCAN relaxation of the perfect supercell, and band edges in the primitive cell, in our DFT code (144 atoms): 14 s on one H200.", "HISS in our DFT code: both charges' relaxations, the points of both curves, and the searches for lower electronic states (144 atoms): 228 s on one H100.", "HISS relaxation of the perfect supercell, and band edges in the primitive cell, in our DFT code (144 atoms): 24 s on one H200.", "r²SCAN in our DFT code: both charges' relaxations, the points of both curves, and the searches for lower electronic states (144 atoms): 695 s on 32 vCPUs (Intel Xeon Platinum 8488C).", "r²SCAN relaxation of the perfect supercell, and band edges in the primitive cell, in our DFT code (144 atoms): 10 s on 32 vCPUs (AMD EPYC)."]}